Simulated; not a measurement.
{"formula": "La8Zn2Sn", "space_group": "C2/m", "property": "optical response and colour of a metal", "method": {"name": "r²SCAN", "program": "dft", "known_error": "In our tests on 21 metals, its reflectance near 633 nm missed the measured one by 4 percentage points in the median, but by 19 to 28 in copper, TiN and AuAl₂, and in an earlier test by 38 in VN."}, "notes": ["The spectrum is that of independent particles, without local fields or spin–orbit coupling. The free electrons' damping isn't calculated, but taken as 0.1 eV. The transitions between bands are smeared by 0.1 eV, and their lifetimes, which would smooth peaks and dips, are left out.", "A reflectance is a flat surface's at normal incidence, and the colour is that of its mirror reflection in daylight. They and ε are means over polarisations. The film is free-standing and has that mean ε, and the sunlight is AM1.5G. The sphere is far smaller than the wavelength, and a value for a range is a mean over photon energy.", "r²SCAN misplaces the f levels of La, so the transitions from or to them are unreliable.", "The lowest plasmon is taken as the first energy at which ε₁ rises through zero with an ε₂ under 2, or under 5 if that zero is sharp. The strongest peak of energy loss can lie far higher. Over 8 eV ε₁ often grazes zero, so the plasmon can be many eV wide, and another zero could have counted. Its energy hasn't been tested against measurement."], "values": {"unscreened_plasma_energy_of_free_electrons_eV": 2.44, "least_unscreened_plasma_energy_over_polarisations_eV": 2.04, "polarisation_of_plasmon_and_onset": "in the direction in which the crystal conducts best", "lowest_plasmon_eV": 10.78, "interband_onset_eV": null, "reflectance_percent": {"450 nm": 62, "550 nm": 64, "633 nm": 65, "650 nm": 66}, "permittivity_at_633_nm": {"ε1": -10, "ε2": 22}, "interband_ε2": {"0.5 eV": 95, "0.75 eV": 67, "1 eV": 50, "1.25 eV": 42, "1.5 eV": 33, "2 eV": 21, "3 eV": 9.8, "5 eV": 5.2}, "plasmonic_quality_−ε1/ε2_at_633_nm": 0.48, "colour_CIELAB": {"L*": 84, "a*": 0, "b*": 2, "C*": 2}, "sunlight_absorbed_by_an_opaque_piece_percent": 34, "daylight_through_a_10_nm_film_percent": 22, "width_of_hyperbolic_range_eV": 0.0, "absorption_of_a_small_sphere_in_water_um2_per_um3": {"400 to 700 nm": 17, "700 to 1350 nm": 3.8}, "mean_interband_ε2_from_800_to_2500_nm": 54}, "structure": {"cell": {"a": 18.453, "b": 5.045, "c": 8.318, "beta": 116.36}, "sites": [["La", "4i", 0.0887, 0, 0.4622], ["La", "4i", 0.1791, 0, 0.9722], ["La", "4i", 0.3197, 0, 0.7178], ["La", "4i", 0.4635, 0, 0.2406], ["Zn", "4i", 0.3154, 0, 0.3372], ["Sn", "2a", 0, 0, 0]], "relaxed_in": "r²SCAN", "starting_structure": "a calculated one from the Alexandria database"}, "ground_state": {"method": "r²SCAN", "program": "dft", "energy_above_hull_meV_per_atom": 36, "magnetic_order": "none"}, "notes_on_the_results": {"notes": ["The free electrons' plasma energy is 2.44 eV (2.7 along b, 2.5 at 54° from a and 2.0 at 28° from c). The plasmon is given for light polarised in the direction in which the crystal conducts best. That polarisation's ε₁ first rises through zero at 0.63 eV, but with an ε₂ of 65 that is too damped to count as a plasmon. The lowest zero that is sharp, or has little loss, is the plasmon at 10.78 eV.", "For light polarised in the direction in which the crystal conducts best, the ε₂ of the transitions between bands is already over 1 at 0.3 eV, the lowest energy that is looked at, so no onset is given. A clear window, in which it stays under 1 just above the plasmon, is looked for only where the plasmon lies under 5 eV.", "At 633 nm, depending on the polarisation, the reflectance runs from 64 to 67%, a contrast of 3 points.", "The absorption of a small sphere of it in water has no strong, clear peak between 0.5 and 5 eV, but rises to 100 μm² per μm³ by 5 eV. The sphere's plasmon needs ε₁ near −3.5 and a small ε₂.", "From 0.64 eV to 0.89 eV, ε₁ is negative for one polarisation and positive for another, and that is the widest of several such stretches. But to count as hyperbolic it has to be larger in size than ε₂ in both, and no such range is 0.05 eV wide. Within that stretch it comes nearest at 0.76 eV, where ε is −13 + 74i at 55° from a and 4.4 + 60i along b."]}, "run_times": {"this_property": ["r²SCAN single point with independent-particle optics (11 atoms, 192 k-points, 96-point k-mesh for the optics, 254 bands, k·p interpolation between the k-points): 57 s on 16 vCPUs (AMD EPYC)."]}}